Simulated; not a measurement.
{"formula": "ZrCuP", "space_group": "P-6m2", "property": "optical response and colour of a metal", "method": {"name": "r²SCAN", "program": "dft", "known_error": "In our tests on 21 metals, its reflectance near 633 nm missed the measured one by 4 percentage points in the median, but by 19 to 28 in copper, TiN and AuAl₂, and in an earlier test by 38 in VN."}, "notes": ["The spectrum is that of independent particles, without local fields or spin–orbit coupling. The free electrons' damping isn't calculated, but taken as 0.1 eV. The transitions between bands are smeared by 0.1 eV, and their lifetimes, which would smooth peaks and dips, are left out.", "A reflectance is a flat surface's at normal incidence, and the colour is that of its mirror reflection in daylight. They and ε are means over polarisations. The film is free-standing and has that mean ε, and the sunlight is AM1.5G. The sphere is far smaller than the wavelength, and a value for a range is a mean over photon energy.", "r²SCAN puts the filled d bands of Cu too high, so any transitions from them begin too low, in a true metal by some tenths of an eV.", "The lowest plasmon is taken as the first energy at which ε₁ rises through zero with an ε₂ under 2, or under 5 if that zero is sharp. The strongest peak of energy loss can lie far higher. Over 8 eV ε₁ often grazes zero, so the plasmon can be many eV wide, and another zero could have counted. Its energy hasn't been tested against measurement."], "structure": {"cell": {"a": 3.798, "c": 3.644}, "sites": [["Zr", "1a", 0, 0, 0], ["Cu", "1d", "1/3", "2/3", 0.5], ["P", "1f", "2/3", "1/3", 0.5]], "relaxed_in": "r²SCAN", "starting_structure": "a calculated one from the Alexandria database"}, "values": {"unscreened_plasma_energy_of_free_electrons_eV": 2.13, "polarisation_of_plasmon_and_onset": "none, as they are those of the mean ε", "lowest_plasmon_eV": 18.39, "interband_onset_eV": null, "reflectance_percent": {"450 nm": 49, "550 nm": 49, "633 nm": 51, "650 nm": 51}, "permittivity_at_633_nm": {"ε1": 2.6, "ε2": 19}, "interband_ε2": {"0.5 eV": 67, "0.75 eV": 46, "1 eV": 36, "1.25 eV": 29, "1.5 eV": 24, "2 eV": 19, "3 eV": 12, "5 eV": 9.6}, "colour_CIELAB": {"L*": 76, "a*": 1, "b*": 0, "C*": 1}, "sunlight_absorbed_by_an_opaque_piece_percent": 46, "daylight_through_a_10_nm_film_percent": 25, "width_of_hyperbolic_range_eV": 0.0, "absorption_of_a_small_sphere_in_water_um2_per_um3": {"400 to 700 nm": 15, "700 to 1350 nm": 5.2}, "mean_interband_ε2_from_800_to_2500_nm": 38}, "ground_state": {"method": "r²SCAN", "program": "dft", "energy_above_hull_meV_per_atom": 85, "magnetic_order": "none"}, "notes_on_the_results": {"notes": ["The free electrons' plasma energy is 2.13 eV (2.2 across c and 2.1 along c). The mean ε₁ first rises through zero at 0.18 eV, but with an ε₂ of 177 that is too damped to count as a plasmon. The lowest zero that is sharp, or has little loss, is the plasmon at 18.39 eV.", "Up to 8 eV, the mean ε₂ of the transitions between bands has local peaks of 14 at 4.1 eV and 9.7 at 7.8 eV. It is already over 1 at 0.3 eV, the lowest energy that is looked at, so no onset is given. A clear window, in which it stays under 1 just above the plasmon, is looked for only where the plasmon lies under 5 eV.", "The absorption of a small sphere of it in water has no strong, clear peak between 0.5 and 5 eV, but rises to 49 μm² per μm³ by 5 eV. The sphere's plasmon needs ε₁ near −3.5 and a small ε₂.", "From 4.95 eV to 6.44 eV, ε₁ is negative for one polarisation and positive for another, and that is the widest of several such stretches. But to count as hyperbolic it has to be larger in size than ε₂ in both, and no such range is 0.05 eV wide. Within that stretch it comes nearest at 6.28 eV, where ε is −2.7 + 8.6i across c and 3.4 + 11i along c."]}, "run_times": {"this_property": ["r²SCAN single point with independent-particle optics (3 atoms, 12×12×12 k-mesh, 39 bands, k·p interpolation between the k-points): 58 s on 4 vCPUs (Intel Xeon)."]}}